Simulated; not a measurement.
{"series": "Responses to fields and strains: Zn0.67Mg0.33O with n Ge on cation sites and n cation vacancies, in a cell of 48 formula units, stress-free", "what_changes": "the number n", "about": "These values are gathered from the members' own records, and the series may have further members that aren't given here. A pair of members is compared in the methods that have both. The methods disagree on it if two put it in opposite orders, each by more than any stated margin, and it's otherwise too close to tell if one is within that margin. Signs are counted likewise. A percentage is null where the mean size is within the margin. Agreement between methods doesn't show that they're right.", "quantities": [{"quantity": "the wurtzite phase's static permittivity along c", "methods_and_checks": ["DFT, for one domain at 0 K, from structures that the learned potential PET-MAD proposed. Each functional has its own relaxations. Against measurements, the static permittivity of stress-free cells in r²SCAN+rVV10 had errors of +12 to +18% (2 values) in ZnO and its alloys."], "members": [{"member": "n = 0 (Zn32Mg16O48)", "r²SCAN+rVV10": 8.22, "r²SCAN": 8.32, "PBEsol": 9.02, "LDA": 8.49, "HSE06": 8.06}, {"member": "n = 1 (Zn30Mg16GeO48)", "r²SCAN+rVV10": 8.54, "r²SCAN": 8.61, "PBEsol": 9.31, "LDA": 8.79}, {"member": "n = 2 (Zn28Mg16Ge2O48)", "r²SCAN+rVV10": 8.8, "r²SCAN": 8.85, "PBEsol": 9.58, "LDA": 9.11, "HSE06": 8.56}], "agreement": {"margin": 0.05, "all methods": {"on_each_member's_sign": {"agree": 3, "disagree": 0}, "on_each_pair's_order": {"agree": 3, "disagree": 0}}, "r²SCAN against r²SCAN+rVV10": {"on_each_member's_sign": {"agree": 3, "disagree": 0}, "on_each_pair's_order": {"agree": 3, "disagree": 0}, "mean_difference": 0.0733, "mean_absolute_difference_as_percent_of_the_mean_size": 0.9, "mean_absolute_difference_in_changes_between_members_as_percent_of_their_mean_size": 8.6}, "PBEsol against r²SCAN+rVV10": {"on_each_member's_sign": {"agree": 3, "disagree": 0}, "on_each_pair's_order": {"agree": 3, "disagree": 0}, "mean_difference": 0.783, "mean_absolute_difference_as_percent_of_the_mean_size": 9.2, "mean_absolute_difference_in_changes_between_members_as_percent_of_their_mean_size": 5.2}, "LDA against r²SCAN+rVV10": {"on_each_member's_sign": {"agree": 3, "disagree": 0}, "on_each_pair's_order": {"agree": 3, "disagree": 0}, "mean_difference": 0.277, "mean_absolute_difference_as_percent_of_the_mean_size": 3.2, "mean_absolute_difference_in_changes_between_members_as_percent_of_their_mean_size": 10.3}, "HSE06 against r²SCAN+rVV10": {"on_each_member's_sign": {"agree": 2, "disagree": 0}, "on_each_pair's_order": {"agree": 1, "disagree": 0}, "mean_difference": -0.2, "mean_absolute_difference_as_percent_of_the_mean_size": 2.4, "mean_absolute_difference_in_changes_between_members_as_percent_of_their_mean_size": 13.8}}}, {"quantity": "the wurtzite phase's e33, in C/m²", "methods_and_checks": ["DFT, for one domain at 0 K, from structures that the learned potential PET-MAD proposed. Each functional has its own relaxations. Against measurements, the constants e of stress-free cells in r²SCAN+rVV10 had errors of +9 to +43% (3 values) in ZnO and its alloys."], "members": [{"member": "n = 0 (Zn32Mg16O48)", "r²SCAN+rVV10": 1.45, "r²SCAN": 1.39, "PBEsol": 1.38, "LDA": 1.45, "HSE06": 1.31}, {"member": "n = 1 (Zn30Mg16GeO48)", "r²SCAN+rVV10": 1.41, "r²SCAN": 1.32, "PBEsol": 1.33, "LDA": 1.42}, {"member": "n = 2 (Zn28Mg16Ge2O48)", "r²SCAN+rVV10": 1.59, "r²SCAN": 1.48, "PBEsol": 1.49, "LDA": 1.61, "HSE06": 1.36}], "agreement": {"margin": 0.015, "all methods": {"on_each_member's_sign": {"agree": 3, "disagree": 0}, "on_each_pair's_order": {"agree": 3, "disagree": 0}}, "r²SCAN against r²SCAN+rVV10": {"on_each_member's_sign": {"agree": 3, "disagree": 0}, "on_each_pair's_order": {"agree": 3, "disagree": 0}, "mean_difference": -0.0867, "mean_absolute_difference_as_percent_of_the_mean_size": 5.8, "mean_absolute_difference_in_changes_between_members_as_percent_of_their_mean_size": 27.8}, "PBEsol against r²SCAN+rVV10": {"on_each_member's_sign": {"agree": 3, "disagree": 0}, "on_each_pair's_order": {"agree": 3, "disagree": 0}, "mean_difference": -0.0833, "mean_absolute_difference_as_percent_of_the_mean_size": 5.6, "mean_absolute_difference_in_changes_between_members_as_percent_of_their_mean_size": 16.7}, "LDA against r²SCAN+rVV10": {"on_each_member's_sign": {"agree": 3, "disagree": 0}, "on_each_pair's_order": {"agree": 3, "disagree": 0}, "mean_difference": 0.01, "mean_absolute_difference_as_percent_of_the_mean_size": 0.7, "mean_absolute_difference_in_changes_between_members_as_percent_of_their_mean_size": 11.1}, "HSE06 against r²SCAN+rVV10": {"on_each_member's_sign": {"agree": 2, "disagree": 0}, "on_each_pair's_order": {"agree": 1, "disagree": 0}, "mean_difference": -0.185, "mean_absolute_difference_as_percent_of_the_mean_size": 12.2, "mean_absolute_difference_in_changes_between_members_as_percent_of_their_mean_size": 64.3}}}, {"quantity": "the wurtzite phase's d33 with its plane clamped, in pm/V", "methods_and_checks": ["DFT, for one domain at 0 K, from structures that the learned potential PET-MAD proposed. Each functional has its own relaxations. Against measurements, the constants d of stress-free cells in r²SCAN+rVV10 had errors of +71 to +122% (2 values) in ZnO and its alloys."], "members": [{"member": "n = 0 (Zn32Mg16O48)", "r²SCAN+rVV10": 7.35, "r²SCAN": 7.04, "PBEsol": 7.26, "LDA": 7.02, "HSE06": 6.65}, {"member": "n = 1 (Zn30Mg16GeO48)", "r²SCAN+rVV10": 8.21, "r²SCAN": 7.68, "PBEsol": 8.0, "LDA": 7.87}, {"member": "n = 2 (Zn28Mg16Ge2O48)", "r²SCAN+rVV10": 10.51, "r²SCAN": 9.52, "PBEsol": 10.04, "LDA": 10.26, "HSE06": 8.5}], "agreement": {"margin": 0.05, "all methods": {"on_each_member's_sign": {"agree": 3, "disagree": 0}, "on_each_pair's_order": {"agree": 3, "disagree": 0}}, "r²SCAN against r²SCAN+rVV10": {"on_each_member's_sign": {"agree": 3, "disagree": 0}, "on_each_pair's_order": {"agree": 3, "disagree": 0}, "mean_difference": -0.61, "mean_absolute_difference_as_percent_of_the_mean_size": 7.0, "mean_absolute_difference_in_changes_between_members_as_percent_of_their_mean_size": 21.5}, "PBEsol against r²SCAN+rVV10": {"on_each_member's_sign": {"agree": 3, "disagree": 0}, "on_each_pair's_order": {"agree": 3, "disagree": 0}, "mean_difference": -0.257, "mean_absolute_difference_as_percent_of_the_mean_size": 3.0, "mean_absolute_difference_in_changes_between_members_as_percent_of_their_mean_size": 12.0}, "LDA against r²SCAN+rVV10": {"on_each_member's_sign": {"agree": 3, "disagree": 0}, "on_each_pair's_order": {"agree": 3, "disagree": 0}, "mean_difference": -0.307, "mean_absolute_difference_as_percent_of_the_mean_size": 3.5, "mean_absolute_difference_in_changes_between_members_as_percent_of_their_mean_size": 2.8}, "HSE06 against r²SCAN+rVV10": {"on_each_member's_sign": {"agree": 2, "disagree": 0}, "on_each_pair's_order": {"agree": 1, "disagree": 0}, "mean_difference": -1.35, "mean_absolute_difference_as_percent_of_the_mean_size": 15.2, "mean_absolute_difference_in_changes_between_members_as_percent_of_their_mean_size": 41.5}}}, {"quantity": "the wurtzite phase's thickness coupling kt², in %", "methods_and_checks": ["DFT, for one domain at 0 K, from structures that the learned potential PET-MAD proposed. Each functional has its own relaxations. This quantity wasn't checked against measurements in ZnO."], "members": [{"member": "n = 0 (Zn32Mg16O48)", "r²SCAN+rVV10": 12.8, "r²SCAN": 11.7, "PBEsol": 11.2, "LDA": 11.9, "HSE06": 10.9}, {"member": "n = 1 (Zn30Mg16GeO48)", "r²SCAN+rVV10": 13.2, "r²SCAN": 11.7, "PBEsol": 11.4, "LDA": 12.5}, {"member": "n = 2 (Zn28Mg16Ge2O48)", "r²SCAN+rVV10": 17.7, "r²SCAN": 15.3, "PBEsol": 15.0, "LDA": 17.0, "HSE06": 13.3}], "agreement": {"margin": 0.15, "all methods": {"on_each_member's_sign": {"agree": 3, "disagree": 0}, "on_each_pair's_order": {"agree": 2, "disagree": 0, "too_close_to_tell": 1}}, "r²SCAN against r²SCAN+rVV10": {"on_each_member's_sign": {"agree": 3, "disagree": 0}, "on_each_pair's_order": {"agree": 2, "disagree": 0, "too_close_to_tell": 1}, "mean_difference": -1.67, "mean_absolute_difference_as_percent_of_the_mean_size": 11.4, "mean_absolute_difference_in_changes_between_members_as_percent_of_their_mean_size": 26.5}, "PBEsol against r²SCAN+rVV10": {"on_each_member's_sign": {"agree": 3, "disagree": 0}, "on_each_pair's_order": {"agree": 3, "disagree": 0}, "mean_difference": -2.03, "mean_absolute_difference_as_percent_of_the_mean_size": 14.0, "mean_absolute_difference_in_changes_between_members_as_percent_of_their_mean_size": 22.4}, "LDA against r²SCAN+rVV10": {"on_each_member's_sign": {"agree": 3, "disagree": 0}, "on_each_pair's_order": {"agree": 3, "disagree": 0}, "mean_difference": -0.767, "mean_absolute_difference_as_percent_of_the_mean_size": 5.3, "mean_absolute_difference_in_changes_between_members_as_percent_of_their_mean_size": 4.1}, "HSE06 against r²SCAN+rVV10": {"on_each_member's_sign": {"agree": 2, "disagree": 0}, "on_each_pair's_order": {"agree": 1, "disagree": 0}, "mean_difference": -3.15, "mean_absolute_difference_as_percent_of_the_mean_size": 20.7, "mean_absolute_difference_in_changes_between_members_as_percent_of_their_mean_size": 51.0}}}, {"quantity": "the wurtzite phase's C33, in GPa", "methods_and_checks": ["DFT, for one domain at 0 K, from structures that the learned potential PET-MAD proposed. Each functional has its own relaxations. Against measurements, the stiffness of stress-free cells in r²SCAN+rVV10 had errors of −19 to +14% (5 values) in ZnO and its alloys."], "members": [{"member": "n = 0 (Zn32Mg16O48)", "r²SCAN+rVV10": 197.0, "r²SCAN": 197.0, "PBEsol": 190.0, "LDA": 206.0, "HSE06": 198.0}, {"member": "n = 1 (Zn30Mg16GeO48)", "r²SCAN+rVV10": 171.0, "r²SCAN": 172.0, "PBEsol": 166.0, "LDA": 180.0}, {"member": "n = 2 (Zn28Mg16Ge2O48)", "r²SCAN+rVV10": 152.0, "r²SCAN": 156.0, "PBEsol": 149.0, "LDA": 157.0, "HSE06": 160.0}], "agreement": {"margin": 1.5, "all methods": {"on_each_member's_sign": {"agree": 3, "disagree": 0}, "on_each_pair's_order": {"agree": 3, "disagree": 0}}, "r²SCAN against r²SCAN+rVV10": {"on_each_member's_sign": {"agree": 3, "disagree": 0}, "on_each_pair's_order": {"agree": 3, "disagree": 0}, "mean_difference": 1.67, "mean_absolute_difference_as_percent_of_the_mean_size": 1.0, "mean_absolute_difference_in_changes_between_members_as_percent_of_their_mean_size": 8.9}, "PBEsol against r²SCAN+rVV10": {"on_each_member's_sign": {"agree": 3, "disagree": 0}, "on_each_pair's_order": {"agree": 3, "disagree": 0}, "mean_difference": -5.0, "mean_absolute_difference_as_percent_of_the_mean_size": 2.9, "mean_absolute_difference_in_changes_between_members_as_percent_of_their_mean_size": 8.9}, "LDA against r²SCAN+rVV10": {"on_each_member's_sign": {"agree": 3, "disagree": 0}, "on_each_pair's_order": {"agree": 3, "disagree": 0}, "mean_difference": 7.67, "mean_absolute_difference_as_percent_of_the_mean_size": 4.4, "mean_absolute_difference_in_changes_between_members_as_percent_of_their_mean_size": 8.9}, "HSE06 against r²SCAN+rVV10": {"on_each_member's_sign": {"agree": 2, "disagree": 0}, "on_each_pair's_order": {"agree": 1, "disagree": 0}, "mean_difference": 4.5, "mean_absolute_difference_as_percent_of_the_mean_size": 2.6, "mean_absolute_difference_in_changes_between_members_as_percent_of_their_mean_size": 15.6}}}]}